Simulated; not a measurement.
{"series": "Ions by the loss of Me from MMe2Cl2, in the gas", "what_changes": "the central atom, M", "about": "These values are gathered from the members' own records, and the series may have further members that aren't given here. A pair of members is compared in the methods that have both. The methods disagree on it if two put it in opposite orders, each by more than any stated margin, and it's otherwise too close to tell if one is within that margin. Signs are counted likewise. A percentage is null where the mean size is within the margin. Agreement between methods doesn't show that they're right.", "quantities": [{"quantity": "the threshold at 0 K of dissociative attachment, with the electron on what is lost, in eV", "methods_and_checks": ["A threshold is the least energy that an electron has to bring for the parts at rest, with no barrier or resonance calculated, and a negative one means that the step gives out energy. Single points in PySCF, in a triple-zeta basis with diffuse functions (quadruple zeta for CCSD(T)), on ωB97X-D3(BJ) structures, with a shared spin–orbit shift and, unless the value is vertical, zero-point energy. A member may never have been made. Each ion has the lowest form that any start reached. Other isomers weren't searched for, and may lie lower. Thresholds of attachment aren't checked against measurements."], "members": [{"member": "e⁻ + SiMe2Cl2 → SiMeCl2 + CH3⁻", "ωB97M-V": 4.01, "PBE0-D3(BJ)": 3.91, "r²SCAN-D4": 3.78, "B2GP-PLYP-D3(BJ)": 3.95, "CCSD(T)": 3.94}, {"member": "e⁻ + GeMe2Cl2 → GeMeCl2 + CH3⁻", "ωB97M-V": 3.32, "PBE0-D3(BJ)": 3.35, "r²SCAN-D4": 3.21, "B2GP-PLYP-D3(BJ)": 3.4, "CCSD(T)": 3.39}, {"member": "e⁻ + SnMe2Cl2 → SnMeCl2 + CH3⁻", "ωB97M-V": 2.87, "PBE0-D3(BJ)": 2.88, "r²SCAN-D4": 2.73, "B2GP-PLYP-D3(BJ)": 2.9, "CCSD(T)": 2.9}], "agreement": {"margin": 0.05, "all methods": {"on_each_member's_sign": {"agree": 3, "disagree": 0}, "on_each_pair's_order": {"agree": 3, "disagree": 0}}, "PBE0-D3(BJ) against ωB97M-V": {"on_each_member's_sign": {"agree": 3, "disagree": 0}, "on_each_pair's_order": {"agree": 3, "disagree": 0}, "mean_difference": -0.02, "mean_absolute_difference_as_percent_of_the_mean_size": 1.4, "mean_absolute_difference_in_changes_between_members_as_percent_of_their_mean_size": 11.4}, "r²SCAN-D4 against ωB97M-V": {"on_each_member's_sign": {"agree": 3, "disagree": 0}, "on_each_pair's_order": {"agree": 3, "disagree": 0}, "mean_difference": -0.16, "mean_absolute_difference_as_percent_of_the_mean_size": 4.7, "mean_absolute_difference_in_changes_between_members_as_percent_of_their_mean_size": 10.5}, "B2GP-PLYP-D3(BJ) against ωB97M-V": {"on_each_member's_sign": {"agree": 3, "disagree": 0}, "on_each_pair's_order": {"agree": 3, "disagree": 0}, "mean_difference": 0.0167, "mean_absolute_difference_as_percent_of_the_mean_size": 1.7, "mean_absolute_difference_in_changes_between_members_as_percent_of_their_mean_size": 12.3}, "CCSD(T) against ωB97M-V": {"on_each_member's_sign": {"agree": 3, "disagree": 0}, "on_each_pair's_order": {"agree": 3, "disagree": 0}, "mean_difference": 0.01, "mean_absolute_difference_as_percent_of_the_mean_size": 1.7, "mean_absolute_difference_in_changes_between_members_as_percent_of_their_mean_size": 12.3}}}, {"quantity": "the threshold at 0 K of dissociative ionisation, in eV", "methods_and_checks": ["A threshold is the least energy that an electron has to bring for the parts at rest, with no barrier or resonance calculated, and a negative one means that the step gives out energy. Single points in PySCF, in a triple-zeta basis with diffuse functions (quadruple zeta for CCSD(T)), on ωB97X-D3(BJ) structures, with a shared spin–orbit shift and, unless the value is vertical, zero-point energy. A member may never have been made. Each ion has the lowest form that any start reached. Other isomers weren't searched for, and may lie lower. The check that follows covers only the members that are marked as within it. On 16 measured thresholds of dissociative ionisation (of halomethanes, three hydrides and three carbonyls), ωB97M-V is off by a mean of 0.25 eV (2.1%), which passes the limit of 3% that was set beforehand, as do its trends."], "members": [{"member": "e⁻ + SiMe2Cl2 → SiMeCl2⁺ + CH3 + 2 e⁻", "ωB97M-V": 11.19, "PBE0-D3(BJ)": 11.16, "r²SCAN-D4": 11.01, "B2GP-PLYP-D3(BJ)": 11.13, "CCSD(T)": 11.25}, {"member": "e⁻ + GeMe2Cl2 → GeMeCl2⁺ + CH3 + 2 e⁻", "ωB97M-V": 11.02, "PBE0-D3(BJ)": 10.95, "r²SCAN-D4": 10.83, "B2GP-PLYP-D3(BJ)": 10.98, "CCSD(T)": 11.09}, {"member": "e⁻ + SnMe2Cl2 → SnMeCl2⁺ + CH3 + 2 e⁻", "ωB97M-V": 10.7, "PBE0-D3(BJ)": 10.59, "r²SCAN-D4": 10.48, "B2GP-PLYP-D3(BJ)": 10.62, "CCSD(T)": 10.73}], "agreement": {"margin": 0.05, "all methods": {"on_each_member's_sign": {"agree": 3, "disagree": 0}, "on_each_pair's_order": {"agree": 3, "disagree": 0}}, "PBE0-D3(BJ) against ωB97M-V": {"on_each_member's_sign": {"agree": 3, "disagree": 0}, "on_each_pair's_order": {"agree": 3, "disagree": 0}, "mean_difference": -0.07, "mean_absolute_difference_as_percent_of_the_mean_size": 0.6, "mean_absolute_difference_in_changes_between_members_as_percent_of_their_mean_size": 16.3}, "r²SCAN-D4 against ωB97M-V": {"on_each_member's_sign": {"agree": 3, "disagree": 0}, "on_each_pair's_order": {"agree": 3, "disagree": 0}, "mean_difference": -0.197, "mean_absolute_difference_as_percent_of_the_mean_size": 1.8, "mean_absolute_difference_in_changes_between_members_as_percent_of_their_mean_size": 8.2}, "B2GP-PLYP-D3(BJ) against ωB97M-V": {"on_each_member's_sign": {"agree": 3, "disagree": 0}, "on_each_pair's_order": {"agree": 3, "disagree": 0}, "mean_difference": -0.06, "mean_absolute_difference_as_percent_of_the_mean_size": 0.5, "mean_absolute_difference_in_changes_between_members_as_percent_of_their_mean_size": 8.2}, "CCSD(T) against ωB97M-V": {"on_each_member's_sign": {"agree": 3, "disagree": 0}, "on_each_pair's_order": {"agree": 3, "disagree": 0}, "mean_difference": 0.0533, "mean_absolute_difference_as_percent_of_the_mean_size": 0.5, "mean_absolute_difference_in_changes_between_members_as_percent_of_their_mean_size": 8.2}}}, {"quantity": "the threshold at 0 K of dissociative attachment, with the electron on what remains, in eV", "methods_and_checks": ["A threshold is the least energy that an electron has to bring for the parts at rest, with no barrier or resonance calculated, and a negative one means that the step gives out energy. Single points in PySCF, in a triple-zeta basis with diffuse functions (quadruple zeta for CCSD(T)), on ωB97X-D3(BJ) structures, with a shared spin–orbit shift and, unless the value is vertical, zero-point energy. A member may never have been made. Each ion has the lowest form that any start reached. Other isomers weren't searched for, and may lie lower. Thresholds of attachment aren't checked against measurements."], "members": [{"member": "e⁻ + SiMe2Cl2 → SiMeCl2⁻ + CH3", "ωB97M-V": 1.77, "PBE0-D3(BJ)": 1.78, "r²SCAN-D4": 1.69, "B2GP-PLYP-D3(BJ)": 1.78, "CCSD(T)": 1.77}, {"member": "e⁻ + GeMe2Cl2 → GeMeCl2⁻ + CH3", "ωB97M-V": 0.46, "PBE0-D3(BJ)": 0.51, "r²SCAN-D4": 0.33, "B2GP-PLYP-D3(BJ)": 0.51, "CCSD(T)": 0.53}, {"member": "e⁻ + SnMe2Cl2 → SnMeCl2⁻ + CH3", "ωB97M-V": -0.21, "PBE0-D3(BJ)": -0.21, "r²SCAN-D4": -0.4, "B2GP-PLYP-D3(BJ)": -0.29, "CCSD(T)": -0.22}], "agreement": {"margin": 0.05, "all methods": {"on_each_member's_sign": {"agree": 3, "disagree": 0}, "on_each_pair's_order": {"agree": 3, "disagree": 0}}, "PBE0-D3(BJ) against ωB97M-V": {"on_each_member's_sign": {"agree": 3, "disagree": 0}, "on_each_pair's_order": {"agree": 3, "disagree": 0}, "mean_difference": 0.02, "mean_absolute_difference_as_percent_of_the_mean_size": 2.5, "mean_absolute_difference_in_changes_between_members_as_percent_of_their_mean_size": 2.5}, "r²SCAN-D4 against ωB97M-V": {"on_each_member's_sign": {"agree": 3, "disagree": 0}, "on_each_pair's_order": {"agree": 3, "disagree": 0}, "mean_difference": -0.133, "mean_absolute_difference_as_percent_of_the_mean_size": 16.4, "mean_absolute_difference_in_changes_between_members_as_percent_of_their_mean_size": 5.6}, "B2GP-PLYP-D3(BJ) against ωB97M-V": {"on_each_member's_sign": {"agree": 3, "disagree": 0}, "on_each_pair's_order": {"agree": 3, "disagree": 0}, "mean_difference": -0.00667, "mean_absolute_difference_as_percent_of_the_mean_size": 5.7, "mean_absolute_difference_in_changes_between_members_as_percent_of_their_mean_size": 6.6}, "CCSD(T) against ωB97M-V": {"on_each_member's_sign": {"agree": 3, "disagree": 0}, "on_each_pair's_order": {"agree": 3, "disagree": 0}, "mean_difference": 0.02, "mean_absolute_difference_as_percent_of_the_mean_size": 3.3, "mean_absolute_difference_in_changes_between_members_as_percent_of_their_mean_size": 4.0}}}]}